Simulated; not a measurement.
{"formula": "RbNa2ScCl6", "space_group": "C2", "property": "refractive index and optical absorption", "method": {"name": "r²SCAN+rVV10 by independent particles, moved to HSE06's gap, without excitons, local fields, phonons or spin–orbit coupling", "program": "dft", "known_error": "In our tests on 54 crystals with direct gaps over 1.2 eV, it missed the refractive index measured below the gap by 3% on average, while Abbe numbers were about a quarter too high, and absorption near the edge was often only half the measured."}, "notes": ["The onsets rest on HSE06's gap, which is too narrow in such halides, and leave out excitons, which lower a real edge and so take back part of that error. In our tests on five, that gap lay from 1.5 eV under the measured edge of absorption to 0.3 above it.", "Coordinates of k are in the reciprocal axes of the conventional cell.", "The remaining notes are on the crystal's structure and ground state.", "The gap of a halide in r²SCAN+rVV10 is typically 25 to 35% too narrow, by our tests."], "structure": {"cell": {"a": 6.759, "b": 11.642, "c": 8.008, "beta": 107.47}, "sites": [["Rb", "2a", 0, 0, 0], ["Na", "2b", 0, 0.1544, 0.5], ["Na", "2b", 0, 0.4858, 0.5], ["Sc", "2b", 0, 0.8192, 0.5], ["Cl", "4c", 0.2185, 0.9712, 0.6883], ["Cl", "4c", 0.2194, 0.6673, 0.6881], ["Cl", "4c", 0.2349, 0.8197, 0.311]], "relaxed_in": "r²SCAN+rVV10", "starting_structure": "a calculated one, made by putting other elements into a structure from the Materials Project or the Crystallography Open Database and relaxing it with the learned potential PET-OMat"}, "values": {"refractive_index_at_long_wavelengths": 1.58, "electronic_permittivity": 2.51, "refractive_index_at_589_nm": 1.61, "birefringence_at_long_wavelengths": 0.004, "birefringence_at_589_nm": 0.005, "abbe_number": 38, "onset_of_direct_absorption_at_1_per_μm_eV": 5.9, "onset_above_band_gap_eV": 0.06, "onset_of_direct_absorption_at_10_per_μm_eV": 5.96, "direct_absorption_at_589_nm_per_μm": 0, "efficiency_of_an_ideal_solar_cell_0.5_μm_thick_by_direct_absorption_percent": 0.0}, "ground_state": {"method": "r²SCAN+rVV10", "program": "dft", "energy_above_hull_meV_per_atom": 27, "magnetic_order": "none"}, "notes_on_the_results": {"notes": ["Every transition is moved up by 1.17 eV, which makes the least direct gap 5.85 eV, as in HSE06. That is also its band gap.", "The transition across r²SCAN+rVV10's least direct gap, at the zone-boundary point k = (0, 1, 0), is forbidden or nearly so: its Kane energy 2|p|²/m is under 0.01 eV. The first transition at that point whose mean Kane energy is 1 eV or more lies 0.48 eV higher.", "The polarisations' onsets lie close together: their spread, from where one reaches 1 per μm to where all do, is 0.03 eV.", "Up to 13 eV, the mean ε₂, smoothed by 0.1 eV, has peaks of 3.6 at 6.5 eV, 3.0 at 7.7 eV, 2.3 at 8.7 eV and 2.9 at 11.4 eV."]}, "run_times": {"this_property": ["HSE06 single point with band energies (10 atoms, 3×3×3 k-mesh, bands at 6 k-points): 18 s on 16 vCPUs (Intel Xeon).", "r²SCAN+rVV10 single point with independent-particle optics (10 atoms, 63 k-points, 98 bands, k·p interpolation between the k-points): 48 s on 4 vCPUs (Intel Xeon).", "r²SCAN+rVV10 single point with independent-particle optics (10 atoms, 63 k-points, 1 k-point for the optics, 35 empty bands): 35 s on 4 vCPUs (Intel Xeon).", "Together these used 10 vCPU-minutes."]}}